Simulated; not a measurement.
{"formula": "Ba(ClO3)2", "space_group": "Fdd2", "property": "elastic stiffness", "method": {"name": "r²SCAN, from the stresses under strains of about 1% with the atoms relaxed, at 0 K", "program": "dft", "known_error": "In our tests of r²SCAN on semiconductors and insulators without moments, the bulk modulus was typically 6% from the measured one (167 crystals), and the shear modulus 4%, mostly too high (57)."}, "notes": ["The constants are the independent ones, in Voigt's notation, with x along a and y in the plane of a and b.", "The first three moduli are a polycrystal's, as Hill's means of Reuss's and Voigt's bounds, and they give the sound speeds and the Debye temperature. The hydrostatic bulk modulus is a single crystal's, in the limit of zero pressure. The minimum conductivity is Cahill's estimate of what vibrations alone would carry in the same solid fully disordered, at high temperature, and isn't the crystal's.", "An elastically stable crystal can still have unstable vibrations.", "The remaining notes are on the crystal's structure and ground state.", "The gap in r²SCAN is typically 20 to 30% too narrow, by our tests."], "values": {"bulk_modulus_GPa": 32.1, "shear_modulus_GPa": 13.3, "young_modulus_GPa": 35.0, "poisson_ratio": 0.32, "elastically_stable": true, "elastic_constants_GPa": {"C11": 48.6, "C12": 22.2, "C13": 24.6, "C22": 61.9, "C23": 26.0, "C33": 37.7, "C44": 21.1, "C55": 13.8, "C66": 10.4}, "density_g_per_cm3": 3.31, "hydrostatic_bulk_modulus_GPa": 31.5, "bulk_modulus_bounds_GPa": [31.5, 32.6], "shear_modulus_bounds_GPa": [12.5, 14.1], "universal_anisotropy_index": 0.68, "bulk_over_shear_modulus": 2.41, "young_moduli_along_x_y_z_GPa": [31.9, 43.1, 21.0], "linear_compressibilities_along_x_y_z_per_TPa": [9.73, 5.9, 16.1], "longitudinal_sound_speed_km_per_s": 3.88, "transverse_sound_speed_km_per_s": 2.01, "mean_sound_speed_km_per_s": 2.24, "debye_temperature_K": 260, "minimum_lattice_thermal_conductivity_W_per_m_K": 0.66}, "structure": {"cell": {"a": 11.821, "b": 13.448, "c": 7.692}, "sites": [["Ba", "8a", 0, 0, 0], ["Cl", "16b", 0.0504, 0.2304, 0.6898], ["O", "16b", 0.0224, 0.3575, 0.2329], ["O", "16b", 0.0331, 0.1922, 0.1303], ["O", "16b", 0.1194, 0.2032, 0.5374]], "relaxed_in": "r²SCAN", "starting_structure": "a calculated one from the Materials Project"}, "ground_state": {"method": "r²SCAN", "program": "dft", "energy_above_hull_meV_per_atom": 131, "magnetic_order": "none"}, "run_times": {"this_property": ["r²SCAN relaxation in a fixed cell for the elastic constants, 6 runs (18 atoms, 4×4×4 k-mesh): from 20 s (8 steps) to 31 s (7 steps) on 16 vCPUs (AMD EPYC), summing to 2.5 min.", "r²SCAN relaxation in a fixed cell for the elastic constants (18 atoms, 4×4×4 k-mesh, 4 steps): 28 s on 4 vCPUs (Intel Xeon 6975P-C).", "Together these used 42 vCPU-minutes."]}}